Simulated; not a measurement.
{"formula": "C17H12FNO3", "space_group": "P2_1", "property": "electric field gradients and quadrupole couplings", "method": {"name": "r²SCAN+rVV10", "program": "dft", "known_error": "In our tests on 74 crystals, 83 quadrupole couplings of various elements lay typically 10% from the measured ones, and within 25% four times in five, though small ones can be far off."}, "notes": ["The gradients are for atoms at rest. Vzz is the tensor's principal value of largest size. A coupling is the size of eQVzz/h, for the isotope's tabulated quadrupole moment Q (Stone, IAEA, INDC(NDS)-0833, 2021). A site's number counts its element's sites in the structure's order.", "Our tests had no ²H, and no ¹⁴N in a molecule. Where water or a CH₃, NH₃ or NH₄ group turns, a measured coupling is an average, and can be far smaller.", "The remaining notes are on the crystal's structure and ground state.", "In a crystal of molecules, the gap in r²SCAN+rVV10 was typically 35 to 45% narrower than by G₀W₀ in our tests."], "caution": "Some of these results are doubtful; see the notes after them.", "structure": {"cell": {"a": 3.678, "b": 19.624, "c": 8.827, "beta": 91.51}, "sites": [["C", "2a", 0.0282, 0, 0.3055], ["C", "2a", 0.0155, 0.5091, 0.8492], ["C", "2a", 0.0924, 0.957, 0.056], ["C", "2a", 0.1757, 0.9415, 0.3688], ["C", "2a", 0.242, 0.8968, 0.1149], ["C", "2a", 0.2065, 0.2739, 0.4621], ["C", "2a", 0.2195, 0.2046, 0.4209], ["C", "2a", 0.282, 0.8899, 0.2721], ["C", "2a", 0.3362, 0.7732, 0.0652], ["C", "2a", 0.3537, 0.8415, 0.0131], ["C", "2a", 0.3112, 0.3239, 0.3637], ["C", "2a", 0.3363, 0.1863, 0.2803], ["C", "2a", 0.4369, 0.7225, 0.9696], ["C", "2a", 0.4081, 0.0334, 0.7127], ["C", "2a", 0.4351, 0.3071, 0.2182], ["C", "2a", 0.4434, 0.2367, 0.1771], ["C", "2a", 0.4472, 0.1318, 0.8604], ["H", "2a", 0.0523, 0.9616, 0.9347], ["H", "2a", 0.1392, 0.5553, 0.8935], ["H", "2a", 0.1098, 0.2874, 0.5732], ["H", "2a", 0.1358, 0.1663, 0.5008], ["H", "2a", 0.2059, 0.9364, 0.4907], ["H", "2a", 0.1143, 0.039, 0.7062], ["H", "2a", 0.2319, 0.7609, 0.1751], ["H", "2a", 0.2985, 0.3774, 0.3943], ["H", "2a", 0.405, 0.8445, 0.3205], ["H", "2a", 0.3481, 0.1332, 0.2474], ["H", "2a", 0.4739, 0.5549, 0.3887], ["H", "2a", 0.4829, 0.9801, 0.729], ["O", "2a", 0.2496, 0.1635, 0.7757], ["O", "2a", 0.4024, 0.6543, 0.0072], ["O", "2a", 0.4476, 0.5676, 0.1542], ["N", "2a", 0.4623, 0.8579, 0.876], ["F", "2a", 0.0816, 0.5503, 0.601]], "relaxed_in": "r²SCAN+rVV10", "starting_structure": "a measured one from the Crystallography Open Database"}, "values": {"sites": {"C1": {"Vzz_1e21_V_per_m2": -4.55, "asymmetry": 0.84}, "C2": {"Vzz_1e21_V_per_m2": 2.4, "asymmetry": 0.24}, "C3": {"Vzz_1e21_V_per_m2": 3.21, "asymmetry": 0.06}, "C4": {"Vzz_1e21_V_per_m2": 1.99, "asymmetry": 0.33}, "C5": {"Vzz_1e21_V_per_m2": 2.25, "asymmetry": 0.4}, "C6": {"Vzz_1e21_V_per_m2": 3.12, "asymmetry": 0.16}, "C7": {"Vzz_1e21_V_per_m2": 3.2, "asymmetry": 0.14}, "C8": {"Vzz_1e21_V_per_m2": 2.87, "asymmetry": 0.04}, "C9": {"Vzz_1e21_V_per_m2": 2.14, "asymmetry": 0.06}, "C10": {"Vzz_1e21_V_per_m2": 2.77, "asymmetry": 0.29}, "C11": {"Vzz_1e21_V_per_m2": 2.58, "asymmetry": 0.41}, "C12": {"Vzz_1e21_V_per_m2": 2.78, "asymmetry": 0.34}, "C13": {"Vzz_1e21_V_per_m2": -4.13, "asymmetry": 0.5}, "C14": {"Vzz_1e21_V_per_m2": 5.29, "asymmetry": 0.05}, "C15": {"Vzz_1e21_V_per_m2": 2.48, "asymmetry": 0.78}, "C16": {"Vzz_1e21_V_per_m2": 2.28, "asymmetry": 0.25}, "C17": {"Vzz_1e21_V_per_m2": -2.06, "asymmetry": 0.81}, "H1": {"Vzz_1e21_V_per_m2": 2.93, "asymmetry": 0.05, "isotope": "2H", "quadrupole_coupling_size_MHz": 0.202, "highest_NQR_line_MHz": 0.154}, "H2": {"Vzz_1e21_V_per_m2": 2.86, "asymmetry": 0.06, "isotope": "2H", "quadrupole_coupling_size_MHz": 0.198, "highest_NQR_line_MHz": 0.151}, "H3": {"Vzz_1e21_V_per_m2": 2.9, "asymmetry": 0.05, "isotope": "2H", "quadrupole_coupling_size_MHz": 0.2, "highest_NQR_line_MHz": 0.153}, "H4": {"Vzz_1e21_V_per_m2": 2.89, "asymmetry": 0.06, "isotope": "2H", "quadrupole_coupling_size_MHz": 0.2, "highest_NQR_line_MHz": 0.153}, "H5": {"Vzz_1e21_V_per_m2": 2.93, "asymmetry": 0.06, "isotope": "2H", "quadrupole_coupling_size_MHz": 0.202, "highest_NQR_line_MHz": 0.155}, "H6": {"Vzz_1e21_V_per_m2": 2.8, "asymmetry": 0.09, "isotope": "2H", "quadrupole_coupling_size_MHz": 0.194, "highest_NQR_line_MHz": 0.15}, "H7": {"Vzz_1e21_V_per_m2": 2.9, "asymmetry": 0.09, "isotope": "2H", "quadrupole_coupling_size_MHz": 0.2, "highest_NQR_line_MHz": 0.155}, "H8": {"Vzz_1e21_V_per_m2": 2.93, "asymmetry": 0.05, "isotope": "2H", "quadrupole_coupling_size_MHz": 0.203, "highest_NQR_line_MHz": 0.155}, "H9": {"Vzz_1e21_V_per_m2": 2.88, "asymmetry": 0.06, "isotope": "2H", "quadrupole_coupling_size_MHz": 0.199, "highest_NQR_line_MHz": 0.152}, "H10": {"Vzz_1e21_V_per_m2": 2.9, "asymmetry": 0.06, "isotope": "2H", "quadrupole_coupling_size_MHz": 0.2, "highest_NQR_line_MHz": 0.153}, "H11": {"Vzz_1e21_V_per_m2": 2.7, "asymmetry": 0.1, "isotope": "2H", "quadrupole_coupling_size_MHz": 0.187, "highest_NQR_line_MHz": 0.145}, "H12": {"Vzz_1e21_V_per_m2": 2.66, "asymmetry": 0.1, "isotope": "2H", "quadrupole_coupling_size_MHz": 0.184, "highest_NQR_line_MHz": 0.143}, "O1": {"Vzz_1e21_V_per_m2": -13.4, "asymmetry": 0.28, "isotope": "17O", "quadrupole_coupling_size_MHz": 8.26, "highest_NQR_line_MHz": 2.44}, "O2": {"Vzz_1e21_V_per_m2": 16.9, "asymmetry": 0.53, "isotope": "17O", "quadrupole_coupling_size_MHz": 10.4, "highest_NQR_line_MHz": 2.98}, "O3": {"Vzz_1e21_V_per_m2": 16.2, "asymmetry": 0.52, "isotope": "17O", "quadrupole_coupling_size_MHz": 10.1, "highest_NQR_line_MHz": 2.88}, "N": {"Vzz_1e21_V_per_m2": -8.91, "asymmetry": 0.11, "Vzz_axis": "at 57° to its shortest bond (to C)", "isotope": "14N", "quadrupole_coupling_size_MHz": 4.4, "highest_NQR_line_MHz": 3.42}, "F": {"Vzz_1e21_V_per_m2": 27.1, "asymmetry": 0.17}}}, "ground_state": {"method": "r²SCAN+rVV10", "program": "dft", "energy_above_hull_meV_per_atom": 254, "magnetic_order": "none"}, "notes_on_the_results": {"notes": ["Among the atoms of N, Vzz lies along 2 different directions.", "By Löwdin's projections, N's p orbital along the axis of Vzz holds 1.61 electrons, and the two across it 1.15 each on average. These counts move charge from anions to cations, so they compare only between sites with like neighbours, and to about 0.03 electron. In our tests such counts followed large changes of a gradient, but not always those of about 10%.", "Where the asymmetry is near 1, Vzz's sign and axis say little.", "The remaining notes are on the crystal's structure and ground state.", "Its volume ends 7% smaller than in the measured structure from which it began. The calculation leaves out thermal and zero-point expansion."]}, "run_times": {"this_property": ["r²SCAN+rVV10 single point with electric field gradients (68 atoms, 60 k-points): 22 s on 16 vCPUs (AMD EPYC).", "r²SCAN+rVV10 single point (68 atoms, 60 k-points): 56 s on 16 vCPUs (AMD EPYC).", "Together these used 21 vCPU-minutes."]}}